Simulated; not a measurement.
{"formula": "BiSbO4", "space_group": "C2/c", "property": "Seebeck coefficient against doping and temperature", "of": {"carriers": "electrons"}, "method": {"name": "Boltzmann equation at a constant relaxation time, on HSE06's bands with spin–orbit coupling, as our own script fitted them to its levels and r²SCAN's", "program": "The DFT code and BoltzTraP2 26.3.1"}, "notes": ["BoltzTraP2 interpolated the bands from 544 k-points that symmetry leaves distinct, and misses further points near the edges by about 2 meV.", "Each mass is that of one parabolic band with as many electrons and the same conductivity or Seebeck coefficient.", "The values without an axis are for grains of all orientations side by side. In so low a symmetry the axes are the conductivity's principal ones, which are found anew at each doping and temperature.", "While one sign of carrier conducts, the coefficient depends on how the relaxation time changes with energy, and not on its length. The second set of values has scattering in proportion to the density of states, which in doped crystals missed measurements by more, nearly always falling short, and sometimes had the wrong sign.", "The highest power factor is sought among the dopings of 10¹⁷ to 10²¹ per cm³ that give the coefficient the carriers' own sign, and leave the Fermi level within 0.5 eV of the gap.", "Doping only moves the Fermi level in the static crystal's bands, which is crude at 10²¹ per cm³. Phonon drag and polarons are left out, and whether the crystal can be so doped or so heated isn't calculated.", "The remaining notes are on the crystal's structure and ground state.", "With spin–orbit coupling a gap in r²SCAN is usually too narrow, so it needn't be nearer the real one than the gap without."], "caution": "Some of these results are doubtful; see the notes after them.", "structure": {"cell": {"a": 12.056, "b": 4.917, "c": 5.507, "beta": 104.96}, "sites": [["Bi", "4e", 0, 0.2379, 0.25], ["Sb", "4c", 0.25, 0.25, 0], ["O", "8f", 0.0963, 0.0921, 0.9614], ["O", "8f", 0.1879, 0.4599, 0.6828]], "relaxed_in": "r²SCAN", "starting_structure": "a measured one from the Crystallography Open Database"}, "values": {"net_doping_per_cm3": [1e+18, 1e+19, 1e+20, 1e+21], "seebeck_coefficient_microvolt_per_K": {"300 K": [-517, -320, -134, -29], "600 K": [-596, -398, -205, -58], "900 K": [-643, -445, -250, -84]}, "seebeck_coefficient_with_scattering_by_density_of_states_microvolt_per_K": {"300 K": [-480, -285, -107, -11], "600 K": [-557, -359, -168, -26], "900 K": [-600, -402, -207, -44]}, "seebeck_coefficient_by_axis_microvolt_per_K": {"best conducting": {"300 K": [-517, -320, -135, -30], "600 K": [-596, -399, -206, -59], "900 K": [-644, -446, -251, -86]}, "second": {"300 K": [-516, -318, -132, -30], "600 K": [-593, -395, -202, -58], "900 K": [-640, -442, -247, -82]}, "third": {"300 K": [-517, -321, -140, -23], "600 K": [-600, -403, -210, -50], "900 K": [-645, -447, -252, -80]}}, "conductivity_over_relaxation_time_1e18_per_ohm_m_s": {"300 K": [0.038, 0.38, 3.7, 28], "600 K": [0.036, 0.36, 3.5, 27], "900 K": [0.033, 0.33, 3.2, 26]}, "conductivity_over_relaxation_time_by_axis_1e18_per_ohm_m_s": {"best conducting": {"300 K": [0.062, 0.61, 6.0, 46], "600 K": [0.058, 0.58, 5.6, 44], "900 K": [0.053, 0.53, 5.2, 42]}, "second": {"300 K": [0.043, 0.42, 4.1, 29], "600 K": [0.039, 0.39, 3.8, 28], "900 K": [0.035, 0.35, 3.4, 27]}, "third": {"300 K": [0.011, 0.11, 1.1, 8.9], "600 K": [0.011, 0.11, 1.1, 8.4], "900 K": [0.01, 0.1, 1.0, 7.9]}}, "fermi_level_above_the_conduction_band_bottom_eV": {"300 K": [-0.09, -0.03, 0.05, 0.29], "600 K": [-0.24, -0.12, 0.02, 0.28], "900 K": [-0.4, -0.23, -0.03, 0.27]}, "conductivity_mass_in_electron_masses": {"300 K": [0.73, 0.73, 0.76, 1.0], "600 K": [0.79, 0.79, 0.81, 1.0], "900 K": [0.86, 0.86, 0.88, 1.1]}, "seebeck_mass_in_electron_masses": {"300 K": [1.2, 1.2, 1.1, 0.98], "600 K": [1.1, 1.1, 1.1, 0.98], "900 K": [1.1, 1.1, 1.1, 0.98]}, "highest_power_factor_over_relaxation_time_1e10_W_per_m_K2_s": {"300 K": 6.8, "600 K": 16, "900 K": 24}, "doping_at_that_power_factor_per_cm3": {"300 K": 8e+19, "600 K": 2e+20, "900 K": 3e+20}, "seebeck_coefficient_at_that_power_factor_microvolt_per_K": {"300 K": -154, "600 K": -158, "900 K": -162}, "gap_of_these_bands_eV": 4.09}, "ground_state": {"method": "r²SCAN", "program": "dft", "energy_above_hull_meV_per_atom": 0, "magnetic_order": "none"}, "notes_on_the_results": {"notes": ["The bands are r²SCAN's, corrected by a fit to HSE06's own levels at 66 k-points. Near the edges the fit misses a point that is left out of it by about 25 meV, on average.", "The bands have a gap of 4.09 eV, against a gap of 3.17 eV in r²SCAN with spin–orbit coupling.", "Within 0.3 eV of their bottom, the conduction bands have minima at a point near k = (0.71, 0, 0) (2 valleys). Here k is in the reciprocal axes of the conventional cell. Near the valence band's top the fit misses one of HSE06's own levels by 94 meV. Valleys with a barrier of under 15 meV between them count as one.", "The remaining notes are on the crystal's structure and ground state.", "Without spin–orbit coupling, a wide gap in r²SCAN of an oxide of Bi is typically within about 10% of the measured edge of absorption."], "on_the_method": {"known_error": "In our only tests with gaps over 1 eV in r²SCAN, on three oxides and TiCoSb, whose gaps reach 2.2 eV, it fell short of all 14 measured coefficients, typically by a third."}}, "run_times": {"this_property": ["r²SCAN+SOC single point with band energies, 8 runs (12 atoms, 60 k-points): from 10 s (bands at 12 k-points) to 48 s (bands at 131 k-points) on 16 vCPUs (AMD EPYC), summing to 2.7 min.", "Gaussian-process model of a hybrid's correction to the bands, 5 runs: 2 to 5 s each on 4 vCPUs (AMD EPYC), summing to 17 s.", "HSE06+SOC single point with band energies, 4 runs (12 atoms, 30 k-points, light settings): from 78 s (bands at 12 k-points) to 97 s (bands at 18 k-points) on 16 vCPUs (AMD EPYC), summing to 5.7 min.", "BoltzTraP2, band interpolation and Boltzmann transport (12 atoms, 10 bands, 544 irreducible k-points): 8 s on 4 vCPUs (AMD EPYC).", "BoltzTraP2, band interpolation and search for valleys (12 atoms, 10 bands, 544 irreducible k-points): 4 s on 4 vCPUs (AMD EPYC).", "Together these used 2.3 vCPU-hours."]}}